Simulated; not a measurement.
{"what": "Modifying a surface, as before an etch: added H, on bare NbN(100)", "coverage": "2 H atoms in the cell, which is 2.6 per nm², or 1/4 for each (1×1) cell of the unreconstructed face", "series": "The coverage changes, through 1, 2, 4, 6, 8, 12 and 16 in the cell.", "method": "Plane-wave PAW DFT in our DFT code, with a smooth cutoff centred on 570 eV, a shifted 4×4 mesh, a dipole correction, and Gaussian smearing of 0.2 eV, extrapolated to zero. Slabs and gases were relaxed in r²SCAN+rVV10. RPBE and rev-vdW-DF2 are single points on the r²SCAN+rVV10 structures and lattice, and of those only rev-vdW-DF2 has dispersion. The cell keeps the untreated lattice, so a modified layer can be strained. Energies have no zero-point, thermal or spin–orbit terms, and none is a barrier. Each slab's energy had a search for lower electronic states, spin-polarised ones included. Each gas is the lowest of a few shapes, in each functional's own lowest spin, which needn't be the measured ground state.", "starting_surface": "Nb₃₂N₃₂, over 77.5 Å². The slab was cut from the bulk crystal, with 4 atomic layers. The lowest 2 are held at the bulk's places.", "search": "Basin hopping with short anneals, on the learned potentials PET-MAD-XS and PET-MAD-S (1.6), which have no spin, tried 7,152 structures, with the added atoms on the surface, in its bonds and beneath it. The lowest structures with other added elements were also tried here, first on a learned potential. The surface's own atoms could move, but none was added or lost. A structure didn't count if a molecule had come off (but for a hydride that hydrogen bonds hold), if two like added atoms had bonded, if one lay among the held atoms, or if it stood over 6 Å above the starting top. DFT calculated 8 of them and relaxed 3, with PET-MAD-S choosing the optimiser's steps. DFT ranked them without spin, apart from the few that had a search for lower states. The lowest in this cell needn't be the real surface's form, nor one that it can reach.", "known_errors": "This surface's values haven't been checked against measurements. On elemental metals, r²SCAN+rVV10 overbound 14 measured adatoms by a mean 12% of their bonds (0.41 eV), and RPBE erred by 5%. Against nine measured enthalpies of reactions among main-group gases, the bare electronic energies were off by a mean 2% (0.16 eV) in r²SCAN+rVV10, 8% in RPBE, 5% in rev-vdW-DF2 and 2% in HSE06. Against four of tungsten's fluorides, which also lack spin–orbit coupling, r²SCAN+rVV10 overbound by a mean 7% (0.9 eV). Removal energies haven't been checked against measurements, and aren't etch rates. They can jump by several eV between coverages, with how well the hole heals. Of about 1,600 whose remaining atoms another calculation also reached, a fifth were over 10% lower with the rest in its lowest known form. RPBE's removal energies can be far below the others'. In one test each on Si, TiN and HfO₂, relaxing the slabs in RPBE at its own volume raised them by 1, 5 and 19% (up to 0.65 eV), which closed under a fifth of that difference. A second search, twice as hard and from another seed, ended over 0.05 eV a cell above or below the first in 3 of 78 plain overlayers, and in 33 of 76 rebuilt layers. Those 33 differed by a median 3% of the mean reaction energy (0.04 eV), and four by over 10%. On the same structures and one k-point, VASP differed from our DFT code by a mean 0.7% in both 173 reaction energies (0.01 eV) and 100 removal energies (0.03 eV).", "lowest_structure_in_r²SCAN+rVV10": "The added atoms lie on the surface, and break none of its back bonds.", "reaction_energies_eV (negative is downhill)": [{"reaction": "1/2 H₂(g) → H(surface)", "mean_from_the_starting_surface": {"r²SCAN+rVV10": -0.04, "RPBE": 0.16, "rev-vdW-DF2": 0.06}, "methods_on_its_sign": "they disagree", "mean_from_1_to_2_in_the_cell": {"r²SCAN+rVV10": -0.03, "RPBE": 0.17, "rev-vdW-DF2": 0.08}}, {"reaction": "H(g) → H(surface)", "mean_from_the_starting_surface": {"r²SCAN+rVV10": -2.38, "RPBE": -2.13, "rev-vdW-DF2": -2.36}, "methods_on_its_sign": "they agree"}], "taking_off_an_atom": {"about": "The energy to take one atom of the surface into the gas, alone or with ligands from within 5 Å. PET-MAD-S ranked up to 12 unlike atoms that have enough within that reach, mostly with only their own and the nearest others, and DFT relaxed what the easiest of those left behind. That had no further search, so each value is an upper bound on its reaction's energy in this cell. A lone atom was taken from a modified site. Bonds and moves are net changes, since a like atom can drop into the hole. Only these products were tried.", "from_this_surface": [{"leaves_as": "NbH(g)", "its_unpaired_electrons_in_r²SCAN+rVV10": 4, "energy_eV": {"r²SCAN+rVV10": 8.18, "RPBE": 7.25, "rev-vdW-DF2": 8.74}, "methods_on_the_sign": "they agree", "bonds_cut": {"Nb–N": 5}, "its_ligands": "It had 1 of its 1 ligand already.", "atoms_tried": 3, "largest_move_of_the_rest_Å": 0.2}], "from_the_starting_surface": [{"leaves_as": "Nb(g)", "its_unpaired_electrons_in_r²SCAN+rVV10": 5, "energy_eV": {"r²SCAN+rVV10": 8.64, "RPBE": 7.92, "rev-vdW-DF2": 9.38}, "methods_on_the_sign": "they agree", "bonds_cut": {"Nb–N": 5}, "atoms_tried": 1, "largest_move_of_the_rest_Å": 0.2}]}, "the_modified_layer": {"about": "All in r²SCAN+rVV10, as means over each group. For the surface's own atoms, two numbers are the values before and after the modification. Bonds are judged by distance. A back bond joins two of the starting surface's atoms, other than H and terminal groups, and counts as broken once it's 25% longer or another atom has gone into it. ICOHP (more negative for a stronger covalent bond, and not a bond energy) and the bond order ICOBI come from our DFT code's own, still provisional projection, and compare only between bonds of the same elements. Bader's charges are left out where their basins are in doubt. Löwdin's depend on the projection, and show only trends.", "added_atoms": [{"atoms": "2 H, bonded to 1 Nb", "height_over_those_Å": 1.8, "Bader_charge_e": -0.47, "Löwdin_charge_e": -0.27, "H–Nb": {"length_Å": 1.804, "ICOHP_eV": -3.75, "ICOBI": 0.73}}], "lowest_and_highest_added_atom_over_the_starting_top_Å": [1.68, 1.68], "mean_distance_to_the_nearest_like_added_atom_Å": {"H": 6.22}, "the_surface's_atoms": [{"atoms": "2 Nb, bonded to 1 H of the added atoms", "rise_Å": 0.18, "Bader_charge_e": [1.81, 1.92], "change_of_Löwdin_charge_e": -0.02, "back_bonds_an_atom": {"before": 5.0, "kept": 5.0}, "kept_back_bonds": {"to": "N", "length_Å": [2.19, 2.235], "ICOHP_eV": [-3.76, -3.3], "ICOBI": [0.57, 0.482]}}], "broken_back_bonds_in_the_cell": 0}, "levels_eV": {"work_function_before_and_after": {"r²SCAN+rVV10": [3.18, 4.27], "RPBE": [3.0, 4.11], "rev-vdW-DF2": [3.56, 4.55]}, "its_change": {"r²SCAN+rVV10": 1.09, "RPBE": 1.1, "rev-vdW-DF2": 0.99}}, "other_structures": {"others_that_r²SCAN+rVV10_relaxed_to_within_0.01_to_0.2_eV_a_cell": 0, "some_with_other_sites_or_bonds (which needn't be the next lowest)": [{"r²SCAN+rVV10_energy_above_this_one_eV_a_cell": 0.23, "added_atoms": "1 H bonded to 1 N; 1 H bonded to 1 Nb. Broken bonds of the surface's own: 1."}]}, "structure": {"about": "Relaxed in r²SCAN+rVV10, in Cartesian Å, and without its 32 deepest atoms.", "cell": [[8.805, 0.0, 0.0], [0.0, 8.805, 0.0], [0.0, 0.0, 26.0]], "added": ["H 8.76 8.76 10.44", "H 4.36 4.35 10.44"], "others": ["N 2.18 4.42 8.74", "N 6.58 0.02 8.74", "N 0.02 6.58 8.73", "N 4.42 2.18 8.72", "N 4.42 6.61 8.72", "N 0.02 2.21 8.72", "N 2.21 0.02 8.71", "N 6.62 4.42 8.71", "Nb 8.76 8.77 8.64", "Nb 4.36 4.37 8.64", "Nb 0.02 4.41 8.47", "Nb 4.42 0.00 8.47", "Nb 6.63 6.63 8.46", "Nb 2.22 2.23 8.46", "Nb 2.24 6.65 8.46", "Nb 6.65 2.24 8.46", "Nb 4.26 6.67 6.49", "Nb 8.66 2.27 6.49", "Nb 2.32 4.27 6.49", "Nb 6.72 8.68 6.49", "Nb 2.27 8.66 6.49", "Nb 6.68 4.26 6.49", "Nb 8.68 6.72 6.48", "Nb 4.27 2.32 6.48", "N 0.09 4.49 6.42", "N 4.49 0.09 6.42", "N 6.47 6.47 6.40", "N 2.07 2.07 6.40", "N 2.06 6.46 6.39", "N 6.46 2.06 6.39", "N 0.10 0.10 6.35", "N 4.50 4.50 6.35"]}, "run_times": ["r²SCAN+rVV10 relaxation of the starting surface in our DFT code, with other functionals' single points (64 atoms): 2,398 s on 16 vCPUs (Intel Xeon).", "r²SCAN+rVV10 relaxations of a gas in our DFT code, with other functionals' single points, 4 runs (1 to 2 atoms): 29 to 1,953 s each on 8 vCPUs (AMD EPYC, AMD EPYC 9755).", "relaxations with the treatment undone, on the learned potential PET-MAD-S (1.6): 39 s on 32 vCPUs (AMD EPYC 9755).", "r²SCAN+rVV10 relaxations of the surfaces that products leave behind, in our DFT code, with other functionals' single points, 2 runs (63 to 64 atoms): 1,079 to 1,122 s each on 32 vCPUs (Intel Xeon 6975P-C).", "basin hopping on the learned potentials PET-MAD-XS and PET-MAD-S (1.6), 2 runs (66 atoms): 522 to 613 s each on 16 vCPUs (AMD EPYC, Intel Xeon).", "r²SCAN+rVV10 relaxations of a coverage's candidates in our DFT code, with other functionals' single points (66 atoms): 2,280 s on 32 vCPUs (Intel Xeon 6975P-C).", "relaxations with a learned potential, and not DFT (66 atoms): 1 s on one shared H100.", "a look for atoms to remove, on the learned potential PET-MAD-S (1.6): 20 s on 32 vCPUs (AMD EPYC 9755)."]}